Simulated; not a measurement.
{"formula": "Nb5VSn2", "space_group": "P-4m2", "property": "relaxed structure and formation energy", "method": {"name": "r²SCAN", "program": "dft", "known_error": "On magnetic metals in our tests, it missed measured formation enthalpies by 0.08 eV per atom and volumes by 2% on average. Its competing phases and elements may have used any of our builds. Put on one zero, their energies agreed within 0.13 meV per atom in nine of ten, but about one magnetic run in fifty ended in another state."}, "notes": ["A learned potential took the relaxation's first steps, and DFT finished it. No distortion of lower symmetry was looked for, except any that an order of spins or orbitals brings, so the crystal may be unstable against one.", "The values with spin–orbit coupling rest on a further run, with no atom moved and the spins started along c. All the others leave it out.", "The hull is built from a list of measured and predicted phases of these elements, in the same method. Most of those were relaxed by a learned potential and then loosely by DFT, which in a few left the potential's cell as it was.", "In our tests the cohesive energies of 22 transition metals missed by 0.4 eV per atom on average, and a compound carries its elements' errors in proportion.", "The states at the Fermi level are averaged over about 0.1 eV.", "A label such as Nb1 counts that element's sites, in the structure's order.", "The formation energy is relative to bcc Nb, bcc V and grey Sn.", "Our list of phases has no other structure of this formula, so none was compared.", "r²SCAN puts grey tin, the reference for Sn, about 0.1 eV per atom too far below white tin, the metal (against the real difference in Mehl et al., arXiv:2010.07168). So a metal's formation energy can be about 0.1 eV too high for each Sn atom, as our fit to measured intermetallics also finds, with a wide scatter. That changes its energy above the hull only where elemental Sn is a competing phase.", "r²SCAN can give a metal moments that are too large, or that the real one lacks, and can choose the wrong order."], "values": {"formation_energy_eV_per_atom": -0.196, "energy_above_hull_meV_per_atom": 17, "cohesive_energy_eV_per_atom": 5.62, "band_gap_eV": 0.0, "states_at_fermi_level_per_eV_per_atom": 0.97, "unenhanced_sommerfeld_coefficient_mJ_per_K2_per_mol_of_atoms": 2.28, "density_g_per_cm3": 8.56, "volume_Å3_per_atom": 18.26, "magnetic_order": "antiferromagnetic", "kind_of_order_is_decided_in_this_method": true, "net_moment_μB_per_formula_unit": 0.0, "formation_energy_with_spin_orbit_eV_per_atom": -0.197, "band_gap_with_spin_orbit_eV": 0.0, "states_at_fermi_level_with_spin_orbit_per_eV_per_atom": 0.97, "dimensions_of_bonding": 3, "is_polar": false, "nearest_neighbours_Å": {"Nb–Nb": 2.6, "Nb–V": 2.65, "V–Sn": 2.92}, "neighbours": {"Nb1": "2 V at 2.65 Å (180° apart), 4 Sn at 2.96 Å and 8 Nb at 3.20 Å", "Nb2": "8 Nb (2 at 2.60 to 2.65 and 6 at 3.18 to 3.31 Å), 4 Sn (2 at 2.94 and 2 at 2.95 Å) and 2 V at 3.23 Å", "V": "10 Nb (2 at 2.65 and 8 at 3.23 Å) and 4 Sn at 2.92 Å", "Sn": "2 V at 2.92 Å and 10 Nb (4 at 2.94, 4 at 2.95 and 2 at 2.96 Å) [icosahedron]"}, "lowest_mixture_of_other_formulas": [{"formula": "Nb3Sn", "space_group": "Pm-3n", "share_of_atoms": 0.833, "formation_energy_eV_per_atom": -0.226, "structure_is_from": "the Materials Project"}, {"formula": "V3Sn", "space_group": "Pm-3n", "share_of_atoms": 0.167, "formation_energy_eV_per_atom": -0.147, "structure_is_from": "the Materials Project"}], "energy_above_that_mixture_meV_per_atom": 17}, "structure": {"cell": {"a": 5.251, "c": 5.297}, "sites": [["Nb", "1a", 0, 0, 0], ["Nb", "4k", 0.2478, 0.5, 0.2421], ["V", "1d", 0, 0, 0.5], ["Sn", "2g", 0, 0.5, 0.7424]], "relaxed_in": "r²SCAN", "before_relaxation": {"source": "a calculated one from the Open Quantum Materials Database", "space_group": "P-4m2", "cell": {"a": 5.281, "c": 5.249}, "sites": [["Nb", "1a", 0, 0, 0], ["Nb", "4k", 0.2497, 0.5, 0.2463], ["V", "1d", 0, 0, 0.5], ["Sn", "2g", 0, 0.5, 0.7427]]}}, "run_times": {"relaxation_and_ground_state": ["The learned potential PET-OMat, first guess at the structure, which DFT may not use (8 atoms): 13 s on 4 vCPUs (AMD EPYC).", "r²SCAN single point, 9 runs: from 12 s (8 atoms, 54 k-points, spin-polarised) to 59 s (8 atoms, 600 k-points, spin-polarised) on 4 vCPUs (AMD EPYC), summing to 4.5 min.", "r²SCAN single point, 5 runs (16 atoms, spin-polarised): from 15 s (200 k-points, light settings) to 27 s (196 k-points, light settings) on 16 vCPUs (AMD EPYC), summing to 1.8 min.", "r²SCAN relaxation, 2 runs (spin-polarised, 5 steps): 16 s (8 atoms, 250 k-points) and 35 s (16 atoms, 175 k-points) on 16 vCPUs (AMD EPYC).", "r²SCAN single point with band energies (16 atoms, 300 k-points, bands at 98 k-points, spin-polarised): 58 s on 16 vCPUs (AMD EPYC).", "r²SCAN single point with density of states (16 atoms, 64 k-points, 512-point k-mesh for the density of states, spin-polarised): 25 s on 16 vCPUs (AMD EPYC).", "r²SCAN+SOC single point with density of states (16 atoms, 64 k-points, 512-point k-mesh for the density of states): 66 s on 16 vCPUs (AMD EPYC).", "Together these used 1.7 vCPU-hours."]}}